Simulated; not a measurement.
{"formula": "Th4CmO10", "space_group": "I4/mmm", "property": "electric field gradients and quadrupole couplings", "method": {"name": "r²SCAN", "program": "dft", "known_error": "In our tests on 74 crystals, none a known magnet or with a U, 83 quadrupole couplings lay typically 10% from the measured ones, but small ones can be far off, and in four salts with nearly degenerate d orbitals Fe's Mössbauer splittings were mostly 1.6 to 3 times too large."}, "notes": ["The gradients are for atoms at rest. Vzz is the tensor's principal value of largest size. A coupling is the size of eQVzz/h, for the isotope's tabulated quadrupole moment Q (Stone, IAEA, INDC(NDS)-0833, 2021). A site's number counts its element's sites in the structure's order.", "Spin–orbit coupling is left out, which can move the gradients at and beside Th and Cm. In our tests it moved some heavy elements' by next to nothing, and Bi's in Bi₂Se₃ by over half.", "We haven't compared a gradient at Th1 and Th2 with measurement, so the known error doesn't cover it.", "The gradients are those of the magnetic state, whose order, uneven filling of the orbitals or slight distortion can give a site a gradient or an asymmetry that the structure's symmetry forbids. Where it makes a site's atoms differ, the largest is given. An NQR line leaves out the hyperfine field of that order, which would split it.", "The remaining notes are on the crystal's structure and ground state.", "Nearly all the compounds of Cm from which the hull is built are copies of like elements' compounds, so a missing competing phase is likelier than usual.", "A partly filled 5f shell has several states in r²SCAN, and a calculation can end in one that is up to 0.1 eV per atom above the lowest, with another gap and another ranking of the magnetic orders.", "The ground state's moments on curium are the spins alone, without the orbital moments that spin–orbit coupling brings. The real moments on curium, and their order, may be quite different, or they may vanish.", "r²SCAN puts the filled 5f levels of curium too high and the empty ones too low, so the real gap may be much wider than r²SCAN's, as it was by 1.5 to 2 eV in our tests of three dioxides.", "r²SCAN can choose the wrong magnetic order, or give one to a crystal that really has none."], "caution": "Some of these results are doubtful; see the notes after them.", "values": {"sites": {"Th1": {"Vzz_1e21_V_per_m2": -2.53, "asymmetry": 0.0, "isotope": "229Th", "quadrupole_coupling_size_MHz": 191, "highest_NQR_line_MHz": 57.2}, "Th2": {"Vzz_1e21_V_per_m2": -5.44, "asymmetry": 0.0, "isotope": "229Th", "quadrupole_coupling_size_MHz": 409, "highest_NQR_line_MHz": 123}, "Cm": {"Vzz_1e21_V_per_m2": null}, "O1": {"Vzz_1e21_V_per_m2": 0.186, "asymmetry": 0.0, "Vzz_axis": "along c", "isotope": "17O", "quadrupole_coupling_size_MHz": 0.115, "highest_NQR_line_MHz": 0.034}, "O2": {"Vzz_1e21_V_per_m2": -2.75, "asymmetry": 0.96, "Vzz_axis": "at right angles to c", "isotope": "17O", "quadrupole_coupling_size_MHz": 1.7, "highest_NQR_line_MHz": 0.452}, "O3": {"Vzz_1e21_V_per_m2": 0.173, "asymmetry": 0.73, "Vzz_axis": "along c", "isotope": "17O", "quadrupole_coupling_size_MHz": 0.107, "highest_NQR_line_MHz": 0.03}}}, "structure": {"cell": {"a": 3.938, "c": 27.794}, "sites": [["Th", "4e", 0, 0, 0.1994], ["Th", "4e", 0, 0, 0.4019], ["Cm", "2a", 0, 0, 0], ["O", "4d", 0, 0.5, 0.25], ["O", "8g", 0, 0.5, 0.0483], ["O", "8g", 0, 0.5, 0.1489]], "relaxed_in": "r²SCAN", "starting_structure": "a guess, made by putting other elements into another crystal's structure, with its cell estimated from like compounds, by learned potentials and a fit to DFT's volumes"}, "ground_state": {"method": "r²SCAN", "program": "dft", "energy_above_hull_meV_per_atom": 12, "magnetic_order": "antiferromagnetic"}, "notes_on_the_results": {"notes": ["In 10²¹ V/m², Vzz comes out as +13.9 (asymmetry 0.00) at Cm. That isn't given as a value, since the f shell may be partly filled, and this calculation can't be relied on for which of its orbitals are filled.", "By Löwdin's projections, O1's p orbital along the axis of Vzz holds 1.63 electrons, and the two across it 1.63 each on average; O2's p orbital along the axis of Vzz holds 1.65 electrons, and the two across it 1.60 each on average; O3's p orbital along the axis of Vzz holds 1.63 electrons, and the two across it 1.63 each on average. These counts move charge from anions to cations, so they compare only between sites with like neighbours, and to about 0.03 electron. In our tests an imbalance of under 0.2 electron followed the gradient poorly.", "Where the asymmetry is near 1, Vzz's sign and axis say little."]}, "run_times": {"this_property": ["r²SCAN single point with electric field gradients (30 atoms, 200 k-points, spin-polarised): 40 s on 16 vCPUs (AMD EPYC).", "r²SCAN single point (30 atoms, 200 k-points, spin-polarised): 2.9 min on 16 vCPUs (Intel Xeon).", "Together these used 57 vCPU-minutes."]}}